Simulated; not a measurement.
{"step": "C2H2* → 2 CH*", "face": "CsCl-type RuSi(110)", "about": "Part of a network of reactions for the thermal atomic layer deposition of RuSi on itself. The slab was cut from the crystal at rev-vdW-DF2's lattice (a = 2.931 Å), and is 6.3 Å thick, with its lowest 50% of atoms held and Ru and Si outermost. In rev-vdW-DF2 it had the lowest surface energy of 8 endings of 5 low-index faces that aren't polar, each in its smallest cell, at chemical potentials midway between those of the film's equilibria with its two neighbouring solids. In rev-vdW-DF2's tests of this slab with Cl, CO and an adatom, a finer k-mesh than the energies' moved an energy of adsorption by up to 0.03 eV (1.5%), a wider cell (where the site was the same) by 0.02 eV (1.1%), and more held layers by 0.04 eV (2.2%), where the percentages are of those energies' mean size. The film is taken to be this form of the crystal, though it may grow in another, or be amorphous.", "method": "Plane-wave PAW DFT in our DFT code. rev-vdW-DF2 made the structures and vibrations, from starts that learned potentials proposed, and r²SCAN+rVV10, optB88-vdW and RPBE are single points on those structures. optB88-vdW is close kin to rev-vdW-DF2, so their agreement shows little, and RPBE has no dispersion, so it binds large fragments too weakly. A star marks what is adsorbed. Each fragment is alone in its cell on a clean face, where a film that grows is crowded and rough. Energies are electronic, with no zero-point energy unless they say so. The slab is Ru32Si32, with its lowest 32 atoms held, in a cell of 0.97 nm² by 22.5 Å, with a dipole correction. Its k-mesh is 2×2 shifted for structures and 3×3 for energies, which are extrapolated from a Gaussian smearing of 0.2 eV. Each energy had a search for lower electronic states. rev-vdW-DF2's also tested for a magnet, and the other methods have spin only where it found one. Wavenumbers are with the slab held still, so by the reduced mass the stretch of a bond to one of its atoms is too low, by up to about half where that atom is much the lighter. Reactants and products are each at their lowest found, and apart, from runs that aren't among those timed here. Free molecules and solids were relaxed in rev-vdW-DF2 too, in cells and meshes of their own, and each method has one cutoff for them and the slab. Atoms count as bonded within 1.22 times the sum of their covalent radii plus 0.1 Å, and hollows of different stacking aren't told apart.", "search": "The learned potential PET-MAD began 18 scans and 40 guesses with the bonds half made, and refined the lowest, which it also tried at 24 other places. Another learned potential climbed from 32 copies of the lowest tops. DFT tried 2 of the lowest paths, and a lower one may exist. Moves between sites and conformers are taken to be faster than the step. One calculator jumped between all these structures, which is the likely cause of any warning on its trajectory's energy.", "known_errors": ["Against 15 barriers of small molecules on Ru, Rh, Ir and NiAl, derived from measurements (three are those of functionals that match molecular beams, one of them RPBE), the mean absolute error was 0.41 eV (46% of the mean size) in rev-vdW-DF2, 0.50 (55%) in r²SCAN+rVV10, 0.35 (39%) in optB88-vdW and 0.16 (18%) in RPBE. On average rev-vdW-DF2 put the 7 from the gas 0.56 eV (77%) too low, the 5 splittings on the surface 0.29 eV (31%) too low and the 3 recombinations 0.28 eV (22%) too high. In rev-vdW-DF2, 29 differences between them of over 0.2 eV (0.87 on average) were 58% off, and 86% had the right sign. So rev-vdW-DF2 missed our pass mark (0.2 eV and 25%, with differences under 50% off and 85% right in sign). RPBE met it. Trends between faces are barely tested. No measured case had a halogen, a precursor or a large ligand, or was on Mo or a silicide.", "A random 162 steps were searched again on PET-MAD alone, about three times as hard and from another seed. In rev-vdW-DF2 its top was over 0.1 eV lower (about 14% of a typical barrier) in 24, and that much higher in 11. Only 10 of the lower ones were converged saddles that lead to the products, and those were at most 0.5 eV lower.", "As a test of the program alone, VASP made r²SCAN+rVV10 single points on the same structures for 1099 steps of smaller fragments without spin. Its barriers differed from our DFT code's by a mean 0.004 eV (0.6% of their mean size), and by at most 0.03."], "outcome": "The top is a saddle that was converged on DFT's forces, with a negative curvature along its mode. DFT relaxations from its two sides gave the structures before and after it. Those could stop at 0.05 eV/Å, so either may be a shelf and no true minimum.", "top_above_the_reactants_eV": {"rev-vdW-DF2": 1.19, "r²SCAN+rVV10": 1.28, "optB88-vdW": 1.21, "RPBE": 1.32, "range": "0.13 eV, 10% of their mean size (0.09 eV without RPBE)"}, "top_above_the_free_molecule_eV": {"rev-vdW-DF2": -0.68, "r²SCAN+rVV10": -0.8, "optB88-vdW": -0.56, "RPBE": 0.21, "range": "1.01 eV, 180% of their mean size (0.24 eV without RPBE)", "signs": "differ, but only by RPBE's"}, "reaction_energy_eV": {"rev-vdW-DF2": 0.45, "r²SCAN+rVV10": 0.54, "optB88-vdW": 0.45, "RPBE": 0.65, "range": "0.20 eV, 38% of their mean size (0.09 eV without RPBE)", "signs": "agree"}, "rates": {"about": "By transition-state theory, at kT/h over the highest in free energy of the top and the two sides, with no tunnelling, diffusion or count of equivalent paths. Where two fragments meet, a constant is per site, and is to be multiplied by both coverages. The adsorbate's atoms vibrate harmonically on a rigid slab, with imaginary modes and those under 50 cm⁻¹ raised to that, which understates the entropy of what is loosely bound.", "°C": [200, 300, 400], "forward": {"rev-vdW-DF2_zero_point_change_to_the_top_eV": -0.08, "rev-vdW-DF2_prefactor_over_the_top_at_300_°C_per_s": "1.0e+13", "log10_rate_constant_per_s": {"rev-vdW-DF2": [1.2, 3.3, 4.8], "r²SCAN+rVV10": [0.2, 2.5, 4.1], "optB88-vdW": [0.9, 3.1, 4.6], "RPBE": [-0.3, 2.1, 3.8], "range": [1.5, 1.2, 1.0], "range_without_RPBE": [1.0, 0.8, 0.7]}}, "backward": {"rev-vdW-DF2_zero_point_change_to_the_top_eV": 0.0, "rev-vdW-DF2_prefactor_over_the_top_at_300_°C_per_s": "9.7e+12", "log10_rate_constant_per_s": {"rev-vdW-DF2": [5.1, 6.5, 7.5], "r²SCAN+rVV10": [5.1, 6.5, 7.5], "optB88-vdW": [4.9, 6.3, 7.3], "RPBE": [5.8, 7.1, 8.0], "range": [0.9, 0.8, 0.7], "range_without_RPBE": [0.2, 0.2, 0.2]}}, "from_the_gas": {"about": "Of an ideal gas that is trapped at every collision, and then either leaves or takes this step, on 15 sites a nm².", "collisions_per_site_and_s_at_10_Pa": [16000.0, 14000.0, 13000.0], "log10_chance_per_collision": {"rev-vdW-DF2": [0.0, 0.0, 0.0], "r²SCAN+rVV10": [0.0, 0.0, 0.0], "optB88-vdW": [0.0, -0.1, -0.3], "RPBE": [-6.5, -6.0, -5.7], "range": [6.5, 6.0, 5.7], "range_without_RPBE": [0.0, 0.1, 0.3]}}}, "in_rev-vdW-DF2": {"apart": {"C2H2*": "C to 1 Ru and 1 Si (×2)", "CH*": "C to 2 Ru and 1 Si"}, "along_the_path": {"before": {"eV_against_the_top_on_the_structures_mesh": -1.16, "parting_C1–C3_Å": 1.41, "bonded": "C to 1 Ru and 1 Si (×2)"}, "top": {"eV_against_the_top_on_the_structures_mesh": 0.0, "parting_C1–C3_Å": 1.99, "bonded": "C to 2 Ru and 1 Si (×2)"}, "after": {"eV_against_the_top_on_the_structures_mesh": -0.83, "parting_C1–C3_Å": 2.86, "bonded": "C to 2 Ru and 1 Si (×2)"}}, "at_the_top": {"bonds_to_the_slab_Å": {"C1–Si(s)": [1.83], "C1–Ru(s)": [2.05, 2.47], "C3–Si(s)": [1.83], "C3–Ru(s)": [2.05, 2.48]}, "own_bonds_Å": {"C1–H2": 1.09, "C3–H4": 1.09}, "bader_charge_e": -1.87, "bader_charges_e": {"C1": -1.01, "H2": 0.08, "C3": -1.01, "H4": 0.08}, "work_function_eV": {"clean": 5.14, "with_it": 4.79}, "d_band_centre_of_the_bonded_atoms_when_clean_eV": -1.33, "largest_move_of_a_slab_atom_Å": 0.27, "wavenumbers_cm-1": "550i 185 537 548 585 631 702 706 891 931 3057 3060", "structure_Å": "C1 0.00 0.00 1.15; H2 0.25 0.12 2.21; C3 -1.15 -1.62 1.15; H4 -1.18 -1.89 2.21; Si(s) -0.84 1.17 0.02; Ru(s) 1.92 0.91 -0.11; Ru(s) 0.44 -1.53 -0.13; Si(s) -2.53 -1.22 0.02; Ru(s) -1.37 -3.74 -0.11"}}, "notes": ["No barrier was sought between the gas and its adsorbed state."], "run_times": ["a search for a fragment's poses with the learned potential PET-MAD (68 atoms): 105 s on 16 vCPUs (AMD EPYC).", "a search for a step's saddles with the learned potential PET-MAD (68 atoms): 260 s on 16 vCPUs (AMD EPYC).", "rev-vdW-DF2 search for a saddle and its ends in our DFT code, with the learned potential PET-MAD choosing the steps (68 atoms): 329 s on 16 vCPUs (AMD EPYC).", "rev-vdW-DF2 relaxation of a slab in our DFT code (64 atoms): 22 s on 16 vCPUs (AMD EPYC).", "rev-vdW-DF2 single point on a slab in our DFT code, with a search for lower electronic states, 3 runs (64 to 68 atoms): 13 to 253 s each on 16 vCPUs (AMD EPYC).", "r²SCAN+rVV10 single point on a slab in our DFT code, with a search for lower electronic states, 2 runs (64 to 68 atoms): 57 to 98 s each on 16 vCPUs (AMD EPYC).", "optB88-vdW single point on a slab in our DFT code, with a search for lower electronic states, 2 runs (64 to 68 atoms): 25 to 27 s each on 16 vCPUs (AMD EPYC).", "RPBE single point on a slab in our DFT code, with a search for lower electronic states, 2 runs (64 to 68 atoms): 15 to 28 s each on 16 vCPUs (AMD EPYC).", "searches for saddles and their ends with a learned potential, and not DFT (68 atoms): 5 s on one shared H100.", "rev-vdW-DF2 force constants of an adsorbate by finite differences in our DFT code (68 atoms): 260 s on 16 vCPUs (AMD EPYC)."]}